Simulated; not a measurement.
{"formula": "Ba3NF3", "space_group": "P2_1/m", "property": "point defect", "of": {"defect": "N vacancy"}, "method": {"name": "r²SCAN supercell at one k-point, searched from several starting structures in PBEsol, corrected for its size, and set against HSE06's band edges", "program": "VASP 6.6.1, with our DFT code for the band edges and the permittivity, and pydefect 0.10.1 for the correction", "known_error": "Seven anion vacancies' levels were 0.6 eV from measured ones on average; formation energies were 0.5 eV off for Schottky and Frenkel pairs, nearly all in halides, and a like calculation of neutral oxygen vacancies was 0.8 eV off."}, "notes": ["Charges from +3 to +1 were calculated, in a supercell of 56 atoms whose images lie 11.1 Å apart. There, at one mean-value k-point, away from Γ, VASP relaxed six defect structures with PBEsol, and then, with r²SCAN, the best at each charge that the defect held. A relaxation stops, often at its first step in the second functional, once it is predicted to gain under 4 meV more in the first or 8 meV in the second, and that gain is counted. One that runs out of steps may have up to 50 meV left. The size correction (after Kumagai and Oba) uses a static permittivity of 14 to 37 by axis.", "The remaining notes are on the crystal's structure and ground state.", "The gap in r²SCAN is typically 20 to 30% too narrow, by our tests."], "caution": "Some of these results are doubtful; see the notes after them.", "values": {"host_band_gap_eV": 2.27, "stable_charges": [3, 2, 1, 0], "further_charges_may_be_stable": true, "transition_levels": [{"charges": "+3/+2", "above_valence_band_eV": 0.04, "below_conduction_band_eV": 2.23}, {"charges": "+2/+1", "above_valence_band_eV": 1.49, "below_conduction_band_eV": 0.78}, {"charges": "+1/0", "above_valence_band_eV": null, "below_conduction_band_eV": null}], "formation_energy_with_fermi_level_at_valence_band_top_eV": {"+3": -1.79, "+2": -1.75, "+1": -0.26, "0": null}, "formation_energy_with_fermi_level_in_mid_gap_eV": 0.53, "growth_for_these_energies": {"chemical_potentials_from_elements_at_0_K_eV": {"N": -0.82}, "in_equilibrium_with": ["the phases into which the crystal would decompose, in its place", "solid BaF₂ from the Materials Project", "solid Ba₂NF from the Materials Project", "solid Ba₁₂N₇ from our own calculations"]}, "unpaired_electrons": {"+3": 0, "+2": 1, "+1": 0}, "capture_of_a_carrier": {"charge_before": 1, "captures": "hole", "zero_phonon_line_eV": 1.49, "relaxation_energy_eV": 0.62, "mean_phonon_energy_meV": 32, "huang_rhys_factor": 19.1, "classical_barrier_to_nonradiative_capture_eV": 0.31, "emission_peak_if_radiative_eV": 0.87, "emission_width_at_300_K_eV": 0.45}}, "structure": {"cell": {"a": 7.602, "b": 4.052, "c": 10.602, "beta": 102.14}, "sites": [["Ba", "2e", 0.0831, 0.25, 0.3677], ["Ba", "2e", 0.2247, 0.25, 0.9244], ["Ba", "2e", 0.5933, 0.25, 0.3453], ["N", "2e", 0.1675, 0.25, 0.657], ["F", "2e", 0.0103, 0.25, 0.108], ["F", "2e", 0.5544, 0.25, 0.0977], ["F", "2e", 0.6478, 0.25, 0.6053]], "relaxed_in": "r²SCAN", "starting_structure": "a calculated one from the Alexandria database"}, "ground_state": {"method": "r²SCAN", "program": "our DFT code", "energy_above_hull_meV_per_atom": 41, "magnetic_order": "none"}, "notes_on_the_results": {"notes": ["Aligned by the mean electrostatic potential, HSE06's valence-band top lies 0.49 eV below r²SCAN's, and its conduction-band bottom 0.25 eV above r²SCAN's, whose gap is 1.53 eV with the supercell's settings. Unless it is said below, a deep level stays put while those edges move, so its depth changes by that edge's shift.", "The level (+1/0) isn't settled: at a charge of 0, its electron might trap itself in so polar a crystal, and no distortion that would trap it was calculated. It isn't known whether the defect can turn negative.", "At a charge of +3, its 6 nearest Ba (at first 2.73 to 3.00 Å away) move by 0.2 to 0.5 Å outwards. At a charge of +2, with one unpaired electron and 87% of the atoms' spin on six Ba, its 6 nearest Ba (at first 2.73 to 3.00 Å away) move about 0.2 Å outwards. At a charge of +1, its 6 nearest Ba (at first 2.73 to 3.00 Å away) move about 0.15 Å outwards.", "By these energies the crystal can't form from F₂ and N₂ at 1000 K and 1 bar (−1.09 eV for F and −1.03 eV for N), so, of the growths that its competing phases allow, the one that needs the least of those gases is taken, whether or not it is the best. These energies put the crystal 41 meV per atom above its competing phases of other formulas, so it is taken as level with them, which narrows the chemical potentials' range or fixes them.", "At a charge of +1 the defect can capture a hole from the valence-band top, which frees 1.49 eV. The atoms then move, by 2.2 amu^½ Å in mass-weighted distance, and give 0.62 eV to phonons, so the emission peaks at 0.87 eV. Of that relaxation, 0.40 eV is the correction for the cell's size, mostly for the ions' polarisation beyond it. The motion and its forces are only those within the cell. By the forces that set off that motion, the phonons' mean energy is 32 meV, and so the Huang–Rhys factor is 19. That makes the band 0.33 eV wide at half its height in the cold, and 0.45 eV at 300 K. The two states' parabolas cross 0.31 eV up, which is the classical barrier to capture without light. Any error in HSE06's gap passes into these energies. Stiff modes rule the phonons' mean energy, so the Huang–Rhys factor is a lower bound. The hole is taken from its band's edge, though by this method it first traps itself in this crystal, by 0.48 eV, which would lower the zero-phonon line by as much. In our tests in GaN, this method's emission peaks were 0.15 to 0.9 eV too low.", "That near the valence-band top, and at so high a charge, (+3/+2) may not lie in the gap at all, given the error of the correction for the cell's size.", "These further numbers aren't settled. With a calculated band mass of 0.67 free-electron masses, a hydrogen-like model would bind the electron at a charge of 0 by roughly 0.014 eV.", "With the Fermi level at the valence-band top, F on N's site and a distant vacancy of F together cost 1.4 eV less, so there this vacancy may turn into such a pair.", "These numbers aren't settled, and are only for information. With the Fermi level at the valence-band top, the formation energy came out at 2.00 eV or less at a charge of 0. A bound isn't a run's energy, but that of the next charge with a weakly bound carrier added.", "With the Fermi level less than 0.87 eV above the valence-band top its energy is below zero, so it would form until it had pushed the Fermi level back.", "The level (+3/+2) lies inside r²SCAN's own valence band, and would leave the gap if it moved with that edge to HSE06's. By this method, the last hole at a charge of +3 is bound hardly more deeply, if at all, than one that traps itself in the perfect crystal, which gains 0.48 eV with its self-interaction avoided. So it may belong or pass to the host, and that charge may not be stable."]}, "run_times": {"this_property": ["Our DFT code, r²SCAN single point (14 atoms, 30 k-points): 10 s on 4 vCPUs (Intel Xeon).", "Our DFT code, HSE06 single point with band energies (14 atoms, 30 k-points, bands at 5 k-points): 84 s on 16 vCPUs (AMD EPYC).", "Our DFT code, r²SCAN single point with band energies (14 atoms, 70 k-points, bands at 4 k-points): 17 s on 4 vCPUs (Intel Xeon).", "Our DFT code, r²SCAN DFPT Γ-point phonons, permittivity and Born charges with their ground state (14 atoms, 48 k-points, further k-points of its own for the field's response): 52 s on 16 vCPUs (AMD EPYC).", "pydefect, finite-size charge corrections, 11 runs: 2 to 3 s each on 4 vCPUs, summing to 26 s.", "Its runs, timed or not, include those on the perfect crystal, and any on an element, but not those behind its hull of competing phases."]}}